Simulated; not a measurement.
{"step": "Pt(MeCp)(CH2)(CH3)2* → Pt(MeCp)(CH3)2* + CH2*", "abbreviations": {"MeCp": "methylcyclopentadienyl, C6H7"}, "face": "Pt(111)", "about": "Part of a network of reactions for the thermal atomic layer deposition of Pt on itself. The slab was cut from the crystal at rev-vdW-DF2's lattice (a = 3.954 Å), and is 6.8 Å thick, with its lowest 50% of atoms held. In rev-vdW-DF2's tests of this slab with Cl, CO and an adatom, a finer k-mesh than the energies' moved an energy of adsorption by up to 0.02 eV (1.5%), a wider cell (where the site was the same) by 0.03 eV (1.7%), and more held layers by 0.04 eV (2.7%), where the percentages are of those energies' mean size.", "method": "Plane-wave PAW DFT in our DFT code. rev-vdW-DF2 made the structures and vibrations, from starts that learned potentials proposed, and r²SCAN+rVV10, optB88-vdW and RPBE are single points on those structures. optB88-vdW is close kin to rev-vdW-DF2, so their agreement shows little, and RPBE has no dispersion, so it binds large fragments too weakly. A star marks what is adsorbed. Each fragment is alone in its cell on a clean face, where a film that grows is crowded and rough. Energies are electronic, with no zero-point energy unless they say so. The slab is Pt100, with its lowest 50 atoms held, in a cell of 1.69 nm² by 25 Å, with a dipole correction. Its k-mesh is 2×2 shifted for structures and 2×2 shifted for energies, which are extrapolated from a Gaussian smearing of 0.2 eV. Each energy had a search for lower electronic states. rev-vdW-DF2's also tested for a magnet, and the other methods have spin only where it found one. Wavenumbers are with the slab held still, so by the reduced mass the stretch of a bond to one of its atoms is too low, by up to about half where that atom is much the lighter. Reactants and products are each at their lowest found, and apart, from runs that aren't among those timed here. Atoms count as bonded within 1.22 times the sum of their covalent radii plus 0.1 Å, and hollows of different stacking aren't told apart.", "search": "The learned potential PET-MAD began 18 scans and 40 guesses with the bonds half made, and refined the lowest, which it also tried at 24 other places. Another learned potential climbed from 32 copies of the lowest tops. DFT tried 4 of the lowest paths, and a lower one may exist. Moves between sites and conformers are taken to be faster than the step. One calculator jumped between all these structures, which is the likely cause of any warning on its trajectory's energy.", "known_errors": ["Against 15 barriers of small molecules on Ru, Rh, Ir and NiAl, derived from measurements (three are those of functionals that match molecular beams, one of them RPBE), the mean absolute error was 0.41 eV (46% of the mean size) in rev-vdW-DF2, 0.50 (55%) in r²SCAN+rVV10, 0.35 (39%) in optB88-vdW and 0.16 (18%) in RPBE. On average rev-vdW-DF2 put the 7 from the gas 0.56 eV (77%) too low, the 5 splittings on the surface 0.29 eV (31%) too low and the 3 recombinations 0.28 eV (22%) too high. In rev-vdW-DF2, 29 differences between them of over 0.2 eV (0.87 on average) were 58% off, and 86% had the right sign. So rev-vdW-DF2 missed our pass mark (0.2 eV and 25%, with differences under 50% off and 85% right in sign). RPBE met it. Trends between faces are barely tested. No measured case had a halogen, a precursor or a large ligand, or was on Mo or a silicide.", "In all 26 whole reactions that were checked against tabulated enthalpies (of metal halides, carbonyls and RuO₄), all four methods put the way from the gaseous precursor to the film too far uphill, by a mean 1.6 to 1.9 eV a molecule (47% to 57% of the mean size). Their spread doesn't show this error, and how it's shared among the steps is unknown.", "A random 162 steps were searched again on PET-MAD alone, about three times as hard and from another seed. In rev-vdW-DF2 its top was over 0.1 eV lower (about 14% of a typical barrier) in 24, and that much higher in 11. Only 10 of the lower ones were converged saddles that lead to the products, and those were at most 0.5 eV lower.", "As a test of the program alone, VASP made r²SCAN+rVV10 single points on the same structures for 1099 steps of smaller fragments without spin. Its barriers differed from our DFT code's by a mean 0.004 eV (0.6% of their mean size), and by at most 0.03."], "outcome": "The top is a saddle that was converged on DFT's forces, with a negative curvature along its mode. DFT relaxations from its two sides gave the structures before and after it. Those could stop at 0.05 eV/Å, so either may be a shelf and no true minimum.", "top_above_the_reactants_eV": {"rev-vdW-DF2": 0.22, "r²SCAN+rVV10": 0.2, "optB88-vdW": 0.28, "RPBE": 0.26, "range": "0.08 eV, 33% of their mean size (0.08 eV without RPBE)"}, "reaction_energy_eV": {"rev-vdW-DF2": -0.48, "r²SCAN+rVV10": -0.6, "optB88-vdW": -0.44, "RPBE": -0.53, "range": "0.16 eV, 31% of their mean size (0.16 eV without RPBE)", "signs": "agree"}, "rates": {"about": "By transition-state theory, at kT/h over the highest in free energy of the top and the two sides, with no tunnelling, diffusion or count of equivalent paths. Where two fragments meet, a constant is per site, and is to be multiplied by both coverages. The adsorbate's atoms vibrate harmonically on a rigid slab, with imaginary modes and those under 50 cm⁻¹ raised to that, which understates the entropy of what is loosely bound.", "°C": [200, 300, 400], "forward": {"rev-vdW-DF2_zero_point_change_to_the_top_eV": -0.02, "rev-vdW-DF2_prefactor_over_the_top_at_300_°C_per_s": "5.7e+12", "log10_rate_constant_per_s": {"rev-vdW-DF2": [10.6, 11.0, 11.3], "r²SCAN+rVV10": [10.8, 11.2, 11.4], "optB88-vdW": [10.0, 10.5, 10.9], "RPBE": [10.2, 10.7, 11.0], "range": [0.8, 0.7, 0.5], "range_without_RPBE": [0.8, 0.7, 0.5]}}, "backward": {"rev-vdW-DF2_zero_point_change_to_the_top_eV": 0.01, "rev-vdW-DF2_prefactor_over_the_top_at_300_°C_per_s": "4.2e+12", "log10_rate_constant_per_s": {"rev-vdW-DF2": [5.1, 6.4, 7.3], "r²SCAN+rVV10": [3.9, 5.5, 6.5], "optB88-vdW": [4.9, 6.2, 7.2], "RPBE": [4.2, 5.6, 6.7], "range": [1.2, 0.9, 0.8], "range_without_RPBE": [1.2, 0.9, 0.8]}}}, "in_rev-vdW-DF2": {"apart": {"Pt(MeCp)(CH2)(CH3)2*": "Pt to 3 Pt; C to 1 Pt (×5)", "Pt(MeCp)(CH3)2*": "Pt to 3 Pt; C to 1 Pt (×4)", "CH2*": "C to 2 Pt"}, "along_the_path": {"before": {"eV_against_the_top_on_the_structures_mesh": -0.01, "parting_Pt1–C2_Å": 2.11, "bonded": "Pt to 3 Pt; C to 1 Pt (×5)"}, "top": {"eV_against_the_top_on_the_structures_mesh": 0.0, "parting_Pt1–C2_Å": 2.21, "bonded": "Pt to 3 Pt; C to 1 Pt (×5)"}, "after": {"eV_against_the_top_on_the_structures_mesh": -0.42, "parting_Pt1–C2_Å": 2.96, "bonded": "Pt to 3 Pt; C to 2 Pt; C to 1 Pt (×4)"}}, "at_the_top": {"bonds_to_the_slab_Å": {"Pt1–Pt(s)": [2.65, 2.75, 2.77], "C2–Pt(s)": [2.04], "C17–Pt(s)": [2.09], "C18–Pt(s)": [2.17], "C22–Pt(s)": [2.2], "C24–Pt(s)": [2.19]}, "own_bonds_Å": {"Pt1–C2": 2.21, "Pt1–C5": 2.1, "Pt1–C9": 2.08, "C13–C17": 1.52, "C17–C18": 1.51, "Pt1–C20": 2.09, "C18–C20": 1.51, "C20–C22": 1.5, "C17–C24": 1.5, "C22–C24": 1.43}, "bader_charge_e": 0.24, "bader_charges_e": {"Pt1": 0.38, "C2": -0.24, "C5": -0.08, "C9": -0.07, "C13": 0.03, "C17": -0.01, "C18": -0.05, "C20": -0.05, "C22": -0.05, "C24": -0.07}, "work_function_eV": {"clean": 5.94, "with_it": 4.89}, "d_band_centre_of_the_bonded_atoms_when_clean_eV": -2.17, "largest_move_of_a_slab_atom_Å": 0.31, "wavenumbers_cm-1": "62i 51 67 87 99 113 121 139 149 176 190 206 216 240 251 264 325 337 365 457 508 520 536 576 645 693 700 745 768 789 801 825 838 839 841 878 890 921 940 953 990 999 1026 1042 1092 1165 1183 1205 1213 1218 1303 1315 1319 1346 1397 1405 1412 1417 1419 1422 2899 2904 2930 2934 2935 2978 3012 3024 3028 3032 3033 3041 3044 3047 3087", "structure_Å": "Pt1 0.00 0.00 2.22; C2 -0.53 -2.11 1.85; H3 0.12 -2.80 2.39; H4 -1.59 -2.19 2.15; C5 1.18 -0.80 3.76; H6 2.04 -1.25 3.24; H7 0.62 -1.56 4.32; H8 1.50 0.00 4.44; C9 -1.52 0.11 3.64; H10 -1.74 -0.89 4.04; H11 -2.39 0.51 3.10; H12 -1.23 0.78 4.46; C13 3.48 3.90 3.02; H14 3.15 3.78 4.07; H15 4.42 3.35 2.89; H16 3.68 4.97 2.84; C17 2.41 3.37 2.08; C18 2.04 1.91 2.25; H19 2.81 1.29 2.71; C20 0.67 1.88 2.86; H21 0.67 1.85 3.97; C22 0.03 3.16 2.41; H23 -0.94 3.48 2.79; C24 1.09 4.08 2.11; H25 1.03 5.15 2.33; Pt(s) 0.13 -1.48 0.03; Pt(s) -1.29 1.06 0.04; Pt(s) 1.67 1.08 0.28; Pt(s) 2.99 3.52 0.08; Pt(s) 0.10 3.52 0.24"}}, "notes": ["Whatever has over nine atoms other than H is in a wider cell than the rest. Each energy is taken against its own cell's clean slab."], "doubts": ["Some of these results are doubtful; see the notes after them."], "notes_on_the_results": {"doubts": ["Pt(MeCp)(CH2)(CH3)2* has a ring that lies on the slab, and holds its Pt by only one carbon, so it's well on the way to splitting.", "Pt(MeCp)(CH3)2* has a ring that lies on the slab, and holds its Pt by only one carbon, so it's well on the way to splitting."]}, "run_times": ["a search for a fragment's poses with the learned potential PET-MAD (125 atoms): 1,564 s on 16 vCPUs (AMD EPYC).", "a search for a step's saddles with the learned potential PET-MAD (125 atoms): 1,597 s on 16 vCPUs (AMD EPYC).", "rev-vdW-DF2 search for a saddle and its ends in our DFT code, with the learned potential PET-MAD choosing the steps, 2 runs (125 atoms): 1,145 to 5,201 s each on 16 vCPUs (AMD EPYC, Intel Xeon).", "rev-vdW-DF2 relaxation of a slab in our DFT code (100 atoms): 124 s on 16 vCPUs (Intel Xeon).", "rev-vdW-DF2 single point on a slab in our DFT code, with a search for lower electronic states, 3 runs (100 to 125 atoms): 39 to 1,291 s each on 16 vCPUs (AMD EPYC, Intel Xeon).", "r²SCAN+rVV10 single point on a slab in our DFT code, with a search for lower electronic states, 2 runs (100 to 125 atoms): 258 to 340 s each on 16 vCPUs (AMD EPYC).", "optB88-vdW single point on a slab in our DFT code, with a search for lower electronic states, 2 runs (100 to 125 atoms): 83 to 121 s each on 16 vCPUs (AMD EPYC).", "RPBE single point on a slab in our DFT code, with a search for lower electronic states, 2 runs (100 to 125 atoms): 102 to 174 s each on 16 vCPUs (Intel Xeon).", "searches for saddles and their ends with a learned potential, and not DFT (125 atoms): 29 s on one shared H100.", "rev-vdW-DF2 force constants of an adsorbate by finite differences in our DFT code, 5 runs (125 atoms): 1,144 to 4,326 s each on 16 vCPUs (AMD EPYC, Intel Xeon)."]}